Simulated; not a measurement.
{"formula": "CaFeCuC", "space_group": "P4/nmm", "property": "magnetic moments under pressure", "method": {"name": "r²SCAN, from cells of slightly less and more volume with the shape and atoms relaxed, at 0 K", "program": "dft", "known_error": "In our tests of r²SCAN on three strongly magnetic metals, the net moment's fall with pressure was within 12% of the measured one in two of them, but three times too small in YFe₂, and in 29 crystals whose d ln m/d ln V was 1 or more, another meta-GGA found no magnetic order in half, and typically differed by a factor of two in the rest."}, "notes": ["The remaining notes are on the crystal's structure and ground state.", "r²SCAN puts the magnetic metals Cr, Fe and Co too low in energy beside many of their compounds, so one that has been made can seem unstable, most of all where that element is among its competing phases."], "caution": "Some of these results are doubtful; see the notes after them.", "values": {"log_moment_slope_with_log_volume": 8.84, "hydrostatic_bulk_modulus_GPa": 74.8}, "structure": {"origin_choice": 2, "cell": {"a": 3.434, "c": 9.851}, "sites": [["Ca", "2c", 0.25, 0.25, 0.2471], ["Fe", "2a", 0.75, 0.25, 0], ["Cu", "2b", 0.75, 0.25, 0.5], ["C", "2c", 0.25, 0.25, 0.9148]], "relaxed_in": "r²SCAN", "starting_structure": "a calculated one from the Alexandria database"}, "ground_state": {"method": "r²SCAN", "program": "dft", "energy_above_hull_meV_per_atom": 204, "magnetic_order": "antiferromagnetic", "kind_of_order_is_decided_in_this_method": false}, "notes_on_the_results": {"notes": ["With 2% less and more volume (steps of 0.02 in ln V), and the shape and atoms relaxed, in the same magnetic order, the pressure changes by +1.52 and −1.47 GPa, which is a bulk modulus of 74.8 GPa. Each 1% of volume changes a by 0.34% and c by 0.33%.", "The integral of the spin density's size, which is 0.28 μB per atom, changes by −20.06% when squeezed and by +15.32% when stretched, so d ln m/d ln V is 8.84.", "Its elastic constants didn't settle whether the structure is mechanically stable, and these results are for it with its symmetry kept.", "The remaining notes are on the crystal's structure and ground state.", "The magnetic order is undecided, since the lowest states are too close to rank with confidence. DFT often gives a metal weak moments that the real one lacks, so this one's may not be real."]}, "run_times": {"this_property": ["r²SCAN relaxation in a fixed cell, 8 runs (8 atoms, 768 k-points, spin-polarised): from 43 s (2 steps) to 68 s (4 steps) on 16 vCPUs (Intel Xeon), summing to 7.6 min."]}}